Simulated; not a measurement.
{"formula": "CoNi5Ga2", "space_group": "Pbam", "property": "electric field gradients and quadrupole couplings", "method": {"name": "r²SCAN", "program": "our DFT code", "known_error": "In our tests on 74 crystals, none a known magnet or with a U, 83 quadrupole couplings lay typically 10% from the measured ones, but small ones can be far off, and in four salts with nearly degenerate d orbitals Fe's Mössbauer splittings were mostly 1.6 to 3 times too large."}, "notes": ["The gradients are for atoms at rest. Vzz is the tensor's principal value of largest size. A coupling is the size of eQVzz/h, for the isotope's tabulated quadrupole moment Q (Stone, IAEA, INDC(NDS)-0833, 2021). A site's number counts its element's sites in the structure's order.", "The gradients are those of the magnetic state, whose order, uneven filling of the orbitals or slight distortion can give a site a gradient or an asymmetry that the structure's symmetry forbids. Where it makes a site's atoms differ, the largest is given. An NQR line leaves out the hyperfine field of that order, which would split it.", "The remaining notes are on the crystal's structure and ground state.", "r²SCAN puts the magnetic metals Cr, Fe and Co too low in energy beside many of their compounds, so one that has been made can seem unstable, most of all where that element is among its competing phases.", "r²SCAN can give a metal moments that are too large, or that the real one lacks, and can choose the wrong order."], "caution": "Some of these results are doubtful; see the notes after them.", "values": {"sites": {"Co": {"Vzz_1e21_V_per_m2": 4.26, "asymmetry": 0.02, "isotope": "59Co", "quadrupole_coupling_size_MHz": 43.3, "highest_NQR_line_MHz": 9.27}, "Ni1": {"Vzz_1e21_V_per_m2": -3.14, "asymmetry": 0.18, "isotope": "61Ni", "quadrupole_coupling_size_MHz": 12.3, "highest_NQR_line_MHz": 6.18}, "Ni2": {"Vzz_1e21_V_per_m2": -3.25, "asymmetry": 0.15, "isotope": "61Ni", "quadrupole_coupling_size_MHz": 12.7, "highest_NQR_line_MHz": 6.39}, "Ni3": {"Vzz_1e21_V_per_m2": -3.17, "asymmetry": 0.21, "isotope": "61Ni", "quadrupole_coupling_size_MHz": 12.4, "highest_NQR_line_MHz": 6.25}, "Ga": {"Vzz_1e21_V_per_m2": -0.28, "asymmetry": 0.32, "Vzz_axis": "along c", "isotope": "69Ga", "quadrupole_coupling_size_MHz": 1.16, "highest_NQR_line_MHz": 0.588}}}, "structure": {"cell": {"a": 5.006, "b": 10.019, "c": 3.571}, "sites": [["Co", "2a", 0, 0, 0], ["Ni", "2c", 0, 0.5, 0], ["Ni", "4g", -0.0125, 0.2485, 0], ["Ni", "4h", 0.2391, 0.1222, 0.5], ["Ga", "4h", 0.2349, 0.3708, 0.5]], "relaxed_in": "r²SCAN", "starting_structure": "a calculated one from the Alexandria database"}, "ground_state": {"method": "r²SCAN", "program": "our DFT code", "energy_above_hull_meV_per_atom": 35, "magnetic_order": "ferromagnetic"}, "notes_on_the_results": {"notes": ["By Löwdin's projections, Ga's p orbital along the axis of Vzz holds 0.89 electrons, and the two across it 0.88 each on average. These counts move charge from anions to cations, so they compare only between sites with like neighbours, and to about 0.03 electron. In our tests an imbalance of under 0.2 electron followed the gradient poorly.", "The gradient at Ni1, Ni2 and Ni3 is less sure than the known error says. In our repeats of gradients over 0.3 × 10²¹ V/m² that passed our other checks, our DFT code's and VASP's sizes differed by over a quarter at 17 of 48 sites of Ni and 12 of 44 of Ir, against 4% of all others.", "At Co, Ni1, Ni2 and Ni3, a coarser mesh of k-points may change the gradient by up to a quarter, or by 0.04 × 10²¹ V/m² where it is small."]}, "run_times": {"this_property": ["Our DFT code, r²SCAN single point with electric field gradients, 2 runs (16 atoms, spin-polarised): 89 s (512 k-points) and 3.8 min (1,080 k-points) on 16 vCPUs (Intel Xeon).", "Our DFT code, r²SCAN single point (16 atoms, 512 k-points, spin-polarised): 2.2 min on 16 vCPUs (Intel Xeon).", "Together these used 2.0 vCPU-hours."]}}